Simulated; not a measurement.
{"formula": "YCu2Al9", "space_group": "I4_1/amd", "property": "relaxed structure and formation energy", "method": {"name": "r²SCAN", "program": "dft", "known_error": "On alloys and other crystals with few anions or none in our tests, it missed measured formation enthalpies by 0.05 eV per atom and volumes by 1.5% on average. Its competing phases and elements may have used any of our builds. Put on one zero, their energies agreed within 0.13 meV per atom in nine of ten, but about one magnetic run in fifty ended in another state."}, "notes": ["A learned potential took the relaxation's first steps, and DFT finished it. No distortion of lower symmetry was looked for, except any that an order of spins or orbitals brings, so the crystal may be unstable against one.", "The hull is built from a list of measured and predicted phases of these elements, in the same method. Most of those were relaxed by a learned potential and then loosely by DFT, which in a few left the potential's cell as it was.", "In our tests the cohesive energies of 22 transition metals missed by 0.4 eV per atom on average, and a compound carries its elements' errors in proportion.", "The states at the Fermi level are averaged over about 0.1 eV.", "A label such as Al1 counts that element's sites, in the structure's order.", "The formation energy is relative to hcp Y (ferromagnetic in r²SCAN, unlike the real metal; the moments lower that metal by about 40 meV per Y atom), fcc Cu and fcc Al.", "Our list of phases has no other structure of this formula, so none was compared."], "values": {"formation_energy_eV_per_atom": -0.175, "energy_above_hull_meV_per_atom": 87, "cohesive_energy_eV_per_atom": 3.86, "band_gap_eV": 0.0, "states_at_fermi_level_per_eV_per_atom": 0.46, "unenhanced_sommerfeld_coefficient_mJ_per_K2_per_mol_of_atoms": 1.07, "density_g_per_cm3": 3.88, "volume_Å3_per_atom": 16.37, "magnetic_order": "none", "dimensions_of_bonding": 3, "is_polar": false, "nearest_neighbours_Å": {"Cu–Al": 2.56, "Y–Al": 3.29}, "neighbours": {"Y": "18 Al (8 at 3.29, 8 at 3.46 and 2 at 3.49 Å)", "Cu": "10 Al (4 at 2.56, 4 at 2.62 and 2 at 2.79 Å)", "Al1": "4 Cu at 2.79 Å, 8 Al at 2.82 Å and 2 Y at 3.49 Å", "Al2": "2 Cu at 2.56 and 2.62 Å, 8 Al at 2.60 to 2.92 Å and 2 Y at 3.29 and 3.46 Å"}, "shortest_distances_of_other_pairs_Å": {"Y–Cu": 3.73}, "lowest_mixture_of_other_formulas": [{"formula": "YCu4Al8", "space_group": "I4/mmm", "share_of_atoms": 0.542, "formation_energy_eV_per_atom": -0.339, "structure_is_from": "the Materials Project"}, {"formula": "Al", "share_of_atoms": 0.292}, {"formula": "YAl3", "space_group": "P6_3/mmc", "share_of_atoms": 0.167, "formation_energy_eV_per_atom": -0.468, "structure_is_from": "the Materials Project"}], "energy_above_that_mixture_meV_per_atom": 87}, "structure": {"origin_choice": 2, "cell": {"a": 10.61, "c": 6.982}, "sites": [["Y", "4a", 0, 0.75, 0.125], ["Cu", "8d", 0, 0, 0.5], ["Al", "4b", 0, 0.25, 0.375], ["Al", "32i", 0.1223, 0.0503, 0.1829]], "relaxed_in": "r²SCAN", "before_relaxation": {"source": "a calculated one from the Alexandria database", "space_group": "I4_1/amd", "origin_choice": 2, "cell": {"a": 10.674, "c": 7.097}, "sites": [["Y", "4a", 0, 0.75, 0.125], ["Cu", "8d", 0, 0, 0.5], ["Al", "4b", 0, 0.25, 0.375], ["Al", "32i", 0.1227, 0.0496, 0.1819]]}}, "notes_on_the_results": {"notes": ["No moments survive from a start with parallel spins."]}, "run_times": {"relaxation_and_ground_state": ["The learned potential PET-MAD, first guess at the structure, which DFT may not use (24 atoms): 12 s on 4 vCPUs (Intel Xeon).", "r²SCAN single point, 2 runs (24 atoms): 12 s (96 k-points, light settings) and 28 s (32 k-points, spin-polarised) on 4 vCPUs (AMD EPYC).", "r²SCAN single point, 2 runs (24 atoms): 8 s (96 k-points, spin-polarised, light settings) and 10 s (256 k-points) on 16 vCPUs (AMD EPYC).", "r²SCAN relaxation (24 atoms, 96 k-points, 5 steps): 13 s on 16 vCPUs (AMD EPYC).", "r²SCAN single point with band energies (24 atoms, 108 k-points, bands at 81 k-points): 18 s on 16 vCPUs (AMD EPYC).", "Together these used 17 vCPU-minutes."]}}